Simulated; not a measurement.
{"material": "Tl on BeTe(001)", "family": "semiconductors under one contact", "design": {"semiconductor": "BeTe", "face": "(001)", "contact": "Tl"}, "name": "Tl on BeTe(001)", "semiconductor": "BeTe", "semiconductor_face": "(001)", "contact": "Tl", "contact_structure": "hcp", "contact_space_group": "P6_3/mmc", "spin": "none, so any magnetic order is left out", "terminating_element": null, "segregated_element": null, "method": "Periodic cells of alternating semiconductor and contact, each with two interfaces and its own orientation of the contact, which takes the strain. The learned potential PET-MAD chose each cell's endings and arrangement. Our DFT code then relaxed all but the semiconductor's middle in r²SCAN (PAW, 480 eV). A barrier joins r²SCAN's Fermi level to the bulk's HSE06 band edges through the electrostatic potential in that middle, with spin–orbit coupling in the valence edge. It and the interface energy are means of the cell's two interfaces. The interface energy is against the bulk semiconductor and the strained contact, whose strain energy is the learned potential's, at the chemical potentials given, which are in the middle of any range that is left free, and against the pure element for any added atoms. That with no reservoir has each cell at the potentials that favour it least, of those that the two crystals allow. A relaxation has settled once its forces are under 0.12 eV/Å and the next step promises under 0.03 eV, or once they are under 0.35 eV/Å and two steps have gained under 0.03 eV.", "check_against_measurements": {"summary": "The calculated electron barriers were compared with 84 published values, for cleanly laid metals and a few silicides on 16 semiconductors, and their difference between two semiconductors under one contact was 0.42 eV off (root mean square), or 0.38 eV without two partly finished cases. Diamond, SiC, GaN and ZnO were then set aside, as their barriers had been 0.6 to 1.2 eV off in separate checks of changing the contact, and on the other eleven it was 0.30 eV off, against 0.58 eV for predicting none, with barriers that were 0.16 eV too low on average, and nearly 0.4 eV on ZnS, ZnTe and CdTe. The difference between two contacts on one III–V crystal was worse than predicting none, and so was that between two nitrides or other such compounds on Si or Ge. On Ge, counting a later comparison, six of the seven contacts that were calculated under 0.35 eV measure 0.49 to 0.60. The ordered alloys, InAs, GaSb, AlSb, AlP, BP, BAs, BeTe, CdSe, the polar faces of CdS, compound contacts on any of these but Si and Ge, hole barriers, interface energies and the effect of changing the face are unchecked.", "properties": {"electron barrier": {"bar": "missed, with an error in a change of 0.42 eV, against a bar of 0.40 and 1.50 for predicting no change, once two partly finished cases are counted", "least_change_taken_as_resolved": "0.45 eV"}}, "failed": {"a barrier's change between two contacts on one III–V crystal": "an error in a change of 0.22 eV, against a bar of 0.40 and 0.17 for predicting no change", "a barrier's change between two nitrides or other such compounds on Si or Ge": "an error in a change of 0.36 eV, against a bar of 0.40 and 0.26 for predicting no change"}}, "notes": ["every interface is clean and at 0 K; the search lets the outer 3 to 4 Å of each crystal mix, which for a reactive metal can take up most or all of the contact, as that may be only 11 Å thick", "the search is short and can miss the lowest arrangement, and the barriers have no image lowering or band bending", "the k-mesh is shifted to leave out the zone's centre, so states at a band's very edge aren't sampled; a negative barrier means that the Fermi level lies in the band, and its size is rough", "VASP supplied the band edges' small steps from the k-mesh to the true extrema, and the spin–orbit shift"], "caution": "Some of these results are doubtful; see the notes after them.", "electron_barrier_eV": 2.13, "hole_barrier_eV": 0.27, "hse06_band_gap_eV": 2.41, "interface_energy_J_per_m2": 0.17, "interface_energy_with_no_reservoir_J_per_m2": 0.55, "values_are": "means over the cells", "cells_without_a_result": 0, "barrier_standard_error_eV": 0.08, "barrier_standard_error_is": "from the 0.14 eV by which such a contact's cells usually scatter", "chemical_potentials_against_the_elements_eV": {"Be": -0.47, "Te": -0.47, "Tl": 0.0}, "cells": [{"contact_face": "(10-10)", "contact_strains_percent": [6.8, 1.6], "area_angstrom2": 64.1, "formula": "Be32Te40Tl27", "electron_barrier_eV": 2.16, "hole_barrier_eV": 0.25, "interface_energy_J_per_m2": 0.11, "k_mesh": [6, 2, 1], "largest_force_eV_per_angstrom": 0.074, "relaxation_settled": true, "thickest_mixed_layer_angstrom": 2.9, "contact_atoms": 27, "contact_atoms_over_3.6_angstrom_from_the_semiconductors": 6, "structure_from_the_learned_potential": {"lattice_angstrom": [[4.002, 4.002, 0.0], [-8.005, 8.005, 0.0], [2.071, 1.844, 40.702]], "species": ["Tl", "Tl", "Tl", "Tl", "Tl", "Te", "Te", "Tl", "Tl", "Tl", "Tl", "Tl", "Tl", "Te", "Te", "Te", "Te", "Be", "Be", "Be", "Be", "Te", "Te", "Te", "Te", "Be", "Be", "Be", "Be", "Te", "Te", "Te", "Te", "Be", "Be", "Be", "Be", "Te", "Te", "Te", "Te", "Be", "Be", "Be", "Be", "Te", "Te", "Te", "Te", "Be", "Be", "Be", "Be", "Te", "Te", "Te", "Te", "Be", "Be", "Be", "Be", "Te", "Te", "Te", "Te", "Be", "Be", "Be", "Be", "Te", "Te", "Te", "Te", "Be", "Be", "Be", "Be", "Te", "Te", "Te", "Te", "Tl", "Tl", "Tl", "Tl", "Te", "Te", "Tl", "Tl", "Tl", "Tl", "Tl", "Tl", "Tl", "Tl", "Tl", "Tl", "Tl", "Tl"], "cartesian_positions_angstrom": [[-2.222, 8.294, -17.463], [1.781, 4.182, -17.573], [-5.773, 7.834, -17.538], [-1.821, 3.822, -17.551], [-7.841, 9.818, -19.288], [-3.712, 5.772, -15.872], [-4.275, 10.313, -15.913], [0.16, 1.808, -15.392], [-0.197, 6.183, -15.429], [-2.13, 8.102, -13.245], [-5.832, 7.907, -13.264], [-2.057, 4.031, -13.105], [2.059, 3.973, -13.109], [-3.986, 5.99, -11.358], [0.018, 1.986, -11.386], [-4.01, 10.024, -11.366], [-0.01, 6.016, -11.387], [-1.999, 10.011, -9.917], [-1.995, 6.03, -9.911], [2.005, 6.005, -9.944], [-6.0, 9.986, -9.915], [-1.997, 4.004, -8.508], [-1.997, 8.016, -8.484], [1.999, 4.001, -8.505], [-5.998, 8.002, -8.482], [-0.0, 4.004, -7.088], [0.008, 8.006, -7.081], [-8.01, 8.006, -7.085], [-3.998, 8.007, -7.073], [0.001, 2.003, -5.659], [0.003, 6.001, -5.658], [-3.999, 6.003, -5.654], [-4.003, 10.01, -5.654], [-6.004, 6.004, -4.245], [2.001, 2.001, -4.245], [2.001, 6.004, -4.245], [-2.001, 6.004, -4.245], [-6.004, 8.005, -2.83], [2.001, 4.002, -2.83], [-2.001, 4.002, -2.83], [-2.001, 8.005, -2.83], [0.0, 8.005, -1.415], [-4.002, 8.005, -1.415], [0.0, 0.0, -1.415], [0.0, 4.002, -1.415], [-4.002, 6.004, 0.0], [-4.002, 10.006, 0.0], [0.0, 2.001, 0.0], [0.0, 6.004, 0.0], [2.001, 6.004, 1.415], [-2.001, 6.004, 1.415], [-2.001, 10.006, 1.415], [2.001, 2.001, 1.415], [-2.001, 4.002, 2.83], [-2.001, 8.005, 2.83], [-6.004, 8.005, 2.83], [2.001, 4.002, 2.83], [0.0, 0.0, 4.245], [0.0, 4.002, 4.245], [-4.002, 4.002, 4.245], [-4.002, 8.005, 4.245], [-0.007, 2.003, 5.653], [-0.001, 6.003, 5.658], [-4.0, 6.001, 5.659], [-4.003, 10.002, 5.653], [1.997, 2.0, 7.073], [-2.003, 10.001, 7.083], [-2.005, 2.004, 7.088], [-2.001, 6.003, 7.09], [-6.015, 8.005, 8.48], [2.0, 3.996, 8.483], [-2.001, 8.002, 8.502], [-2.005, 4.003, 8.504], [-4.029, 7.999, 9.906], [0.014, 3.988, 9.918], [3.995, 3.998, 9.916], [-0.005, 7.996, 9.947], [-0.014, 2.001, 11.372], [-3.992, 9.988, 11.353], [-4.021, 6.017, 11.378], [0.014, 5.975, 11.386], [-2.026, 8.027, 13.095], [-1.978, 3.91, 13.108], [-6.084, 8.068, 13.249], [2.085, 3.815, 13.26], [-0.393, 2.358, 15.908], [-3.678, 9.656, 15.839], [-4.08, 6.072, 15.48], [0.15, 5.803, 15.456], [-6.189, 8.164, 17.326], [2.225, 3.737, 17.38], [-2.255, 4.232, 17.867], [-1.768, 7.764, 17.642], [-2.147, 4.097, 21.254], [-4.409, 6.408, 19.614], [0.081, 1.847, 19.659], [-1.651, 7.641, 21.122], [-3.785, 9.798, 19.548], [0.402, 5.569, 19.495]]}, "structure_relaxed_in_r2scan": {"lattice_angstrom": [[4.002, 4.002, 0.0], [-8.005, 8.005, 0.0], [2.08, 1.77, 40.869]], "species": ["Tl", "Tl", "Tl", "Tl", "Tl", "Te", "Te", "Tl", "Tl", "Tl", "Tl", "Tl", "Tl", "Te", "Te", "Te", "Te", "Be", "Be", "Be", "Be", "Te", "Te", "Te", "Te", "Be", "Be", "Be", "Be", "Te", "Te", "Te", "Te", "Be", "Be", "Be", "Be", "Te", "Te", "Te", "Te", "Be", "Be", "Be", "Be", "Te", "Te", "Te", "Te", "Be", "Be", "Be", "Be", "Te", "Te", "Te", "Te", "Be", "Be", "Be", "Be", "Te", "Te", "Te", "Te", "Be", "Be", "Be", "Be", "Te", "Te", "Te", "Te", "Be", "Be", "Be", "Be", "Te", "Te", "Te", "Te", "Tl", "Tl", "Tl", "Tl", "Te", "Te", "Tl", "Tl", "Tl", "Tl", "Tl", "Tl", "Tl", "Tl", "Tl", "Tl", "Tl", "Tl"], "cartesian_positions_angstrom": [[-2.178, 8.237, -17.445], [1.751, 4.176, -17.375], [-5.834, 7.93, -17.648], [-1.941, 3.785, -17.632], [-7.896, 9.902, -19.492], [-3.643, 5.698, -15.9], [-4.182, 10.251, -15.805], [0.269, 1.709, -15.342], [-0.292, 6.24, -15.412], [-2.171, 8.135, -13.278], [-5.826, 7.915, -13.222], [-2.031, 3.994, -13.067], [2.034, 3.981, -13.058], [-3.999, 5.983, -11.366], [0.024, 1.98, -11.354], [-4.004, 10.022, -11.345], [-0.01, 6.02, -11.355], [-1.995, 10.004, -9.897], [-1.999, 6.034, -9.899], [2.0, 6.003, -9.914], [-5.994, 9.98, -9.888], [-2.001, 4.009, -8.495], [-2.002, 8.012, -8.473], [2.004, 4.0, -8.49], [-5.998, 7.995, -8.473], [0.001, 4.003, -7.078], [0.005, 8.006, -7.072], [-8.006, 8.003, -7.071], [-4.0, 8.005, -7.061], [-0.001, 2.001, -5.66], [0.001, 6.003, -5.66], [-4.0, 6.003, -5.654], [-4.003, 10.008, -5.653], [-6.004, 6.004, -4.245], [2.001, 2.001, -4.245], [2.001, 6.004, -4.245], [-2.001, 6.004, -4.245], [-6.004, 8.005, -2.83], [2.001, 4.002, -2.83], [-2.001, 4.002, -2.83], [-2.001, 8.005, -2.83], [0.0, 8.005, -1.415], [-4.002, 8.005, -1.415], [0.0, 0.0, -1.415], [0.0, 4.002, -1.415], [-4.002, 6.004, 0.0], [-4.002, 10.006, 0.0], [0.0, 2.001, 0.0], [0.0, 6.004, 0.0], [2.001, 6.004, 1.415], [-2.001, 6.004, 1.415], [-2.001, 10.006, 1.415], [2.001, 2.001, 1.415], [-2.001, 4.002, 2.83], [-2.001, 8.005, 2.83], [-6.004, 8.005, 2.83], [2.001, 4.002, 2.83], [0.0, 0.0, 4.245], [0.0, 4.002, 4.245], [-4.002, 4.002, 4.245], [-4.002, 8.005, 4.245], [-0.001, 2.002, 5.657], [-0.001, 6.004, 5.662], [-4.001, 6.002, 5.662], [-4.0, 10.004, 5.656], [2.003, 2.0, 7.066], [-2.001, 10.002, 7.074], [-2.0, 2.003, 7.076], [-2.0, 6.001, 7.082], [-6.011, 8.006, 8.479], [2.009, 3.998, 8.481], [-2.003, 8.004, 8.496], [-1.995, 3.998, 8.501], [-4.027, 8.006, 9.893], [0.029, 3.992, 9.906], [4.002, 4.0, 9.903], [0.002, 7.995, 9.919], [-0.021, 1.998, 11.377], [-3.986, 9.998, 11.351], [-4.016, 6.02, 11.362], [0.014, 5.984, 11.366], [-2.005, 8.018, 13.055], [-2.003, 3.939, 13.083], [-6.077, 8.119, 13.218], [2.108, 3.804, 13.255], [-0.322, 2.283, 15.952], [-3.745, 9.806, 15.801], [-4.221, 6.186, 15.359], [0.302, 5.678, 15.438], [-6.17, 8.183, 17.441], [2.124, 3.853, 17.476], [-2.117, 4.127, 17.797], [-1.737, 7.724, 17.348], [-2.161, 3.95, 21.435], [-4.165, 6.177, 19.544], [0.022, 1.883, 19.767], [-1.789, 7.769, 21.171], [-3.816, 9.836, 19.295], [0.23, 5.729, 19.495]]}}, {"contact_face": "(10-10)", "contact_strains_percent": [1.6, -3.9], "area_angstrom2": 96.1, "formula": "Be48Te57Tl39", "electron_barrier_eV": 2.13, "hole_barrier_eV": 0.28, "interface_energy_J_per_m2": 0.22, "k_mesh": [6, 2, 1], "largest_force_eV_per_angstrom": 0.051, "relaxation_settled": true, "thickest_mixed_layer_angstrom": 3.0, "contact_atoms": 39, "contact_atoms_over_3.6_angstrom_from_the_semiconductors": 17, "structure_from_the_learned_potential": {"lattice_angstrom": [[4.002, 4.002, 0.0], [-12.007, 12.007, 0.0], [-0.082, -3.78, 39.316]], "species": ["Tl", "Tl", "Tl", "Tl", "Tl", "Tl", "Tl", "Te", "Tl", "Tl", "Tl", "Tl", "Tl", "Tl", "Tl", "Te", "Te", "Te", "Te", "Te", "Te", "Be", "Be", "Be", "Be", "Be", "Be", "Te", "Te", "Te", "Te", "Te", "Te", "Be", "Be", "Be", "Be", "Be", "Be", "Te", "Te", "Te", "Te", "Te", "Te", "Be", "Be", "Be", "Be", "Be", "Be", "Te", "Te", "Te", "Te", "Te", "Te", "Be", "Be", "Be", "Be", "Be", "Be", "Te", "Te", "Te", "Te", "Te", "Te", "Be", "Be", "Be", "Be", "Be", "Be", "Te", "Te", "Te", "Te", "Te", "Te", "Be", "Be", "Be", "Be", "Be", "Be", "Te", "Te", "Te", "Te", "Te", "Te", "Be", "Be", "Be", "Be", "Be", "Be", "Te", "Te", "Te", "Te", "Te", "Te", "Be", "Be", "Be", "Be", "Be", "Be", "Te", "Te", "Te", "Te", "Te", "Te", "Tl", "Tl", "Tl", "Tl", "Tl", "Tl", "Te", "Tl", "Tl", "Te", "Tl", "Tl", "Tl", "Tl", "Tl", "Tl", "Tl", "Tl", "Tl", "Tl", "Tl", "Tl", "Tl", "Tl", "Tl", "Tl", "Tl"], "cartesian_positions_angstrom": [[-2.125, 7.45, -16.43], [-4.541, 10.194, -15.895], [-6.44, 12.328, -17.585], [-9.222, 15.236, -17.273], [0.574, 5.358, -15.93], [-7.908, 9.716, -15.433], [-9.799, 11.758, -17.374], [0.07, 1.961, -15.735], [-5.313, 6.731, -16.084], [-1.898, 3.962, -13.231], [2.056, 3.984, -13.15], [-6.033, 12.025, -13.092], [-1.978, 8.011, -13.074], [-10.114, 12.07, -13.226], [-5.945, 7.992, -13.008], [0.006, 5.995, -11.397], [-3.993, 5.975, -11.372], [-7.993, 10.023, -11.372], [-8.004, 13.999, -11.384], [-4.001, 10.026, -11.369], [-0.001, 2.017, -11.363], [-1.981, 5.992, -9.928], [2.004, 6.0, -9.924], [1.998, 2.011, -9.921], [-5.988, 6.004, -9.911], [-6.006, 10.009, -9.906], [-10.01, 10.024, -9.926], [-2.0, 7.997, -8.498], [-2.0, 3.998, -8.496], [-10.001, 12.015, -8.496], [-5.998, 8.005, -8.488], [2.002, 4.005, -8.49], [-5.998, 12.019, -8.497], [0.001, 8.002, -7.083], [4.004, 4.008, -7.082], [-3.997, 8.004, -7.077], [-0.0, 4.0, -7.082], [-8.001, 12.012, -7.082], [-8.003, 8.009, -7.079], [-8.003, 10.009, -5.659], [-8.003, 14.012, -5.66], [-4.002, 5.999, -5.659], [-4.001, 10.009, -5.659], [0.002, 2.002, -5.656], [0.001, 6.0, -5.659], [-2.001, 10.006, -4.245], [-6.004, 10.006, -4.245], [2.001, 6.004, -4.245], [-2.001, 6.004, -4.245], [-6.004, 14.008, -4.245], [2.001, 2.001, -4.245], [-6.004, 8.005, -2.83], [-6.004, 12.007, -2.83], [-2.001, 4.002, -2.83], [-2.001, 8.005, -2.83], [-10.006, 12.007, -2.83], [2.001, 4.002, -2.83], [0.0, 8.005, -1.415], [-4.002, 8.005, -1.415], [4.002, 4.002, -1.415], [0.0, 4.002, -1.415], [-4.002, 12.007, -1.415], [-8.005, 12.007, -1.415], [-4.002, 6.004, 0.0], [-4.002, 10.006, 0.0], [0.0, 2.001, 0.0], [0.0, 6.004, 0.0], [-8.005, 10.006, 0.0], [-8.005, 14.008, 0.0], [2.001, 6.004, 1.415], [-2.001, 6.004, 1.415], [-6.004, 14.008, 1.415], [2.001, 2.001, 1.415], [-2.001, 10.006, 1.415], [-6.004, 10.006, 1.415], [-2.001, 4.002, 2.83], [-2.001, 8.005, 2.83], [-10.006, 12.007, 2.83], [2.001, 4.002, 2.83], [-6.004, 8.005, 2.83], [-6.004, 12.007, 2.83], [4.002, 4.002, 4.245], [0.0, 4.002, 4.245], [-4.002, 12.007, 4.245], [-8.005, 12.007, 4.245], [0.0, 8.005, 4.245], [-4.002, 8.005, 4.245], [-0.001, 1.998, 5.655], [-0.0, 6.002, 5.652], [-8.005, 10.006, 5.66], [-8.008, 14.006, 5.658], [-4.005, 6.005, 5.656], [-4.004, 10.006, 5.658], [1.996, 5.993, 7.079], [-2.0, 6.003, 7.077], [-10.012, 14.004, 7.083], [-10.011, 10.008, 7.085], [-6.005, 6.008, 7.084], [-6.002, 10.006, 7.088], [-2.006, 3.993, 8.476], [1.99, 3.992, 8.496], [-6.005, 12.01, 8.494], [-1.999, 8.005, 8.484], [-10.023, 12.007, 8.5], [-5.999, 8.007, 8.502], [-0.024, 3.985, 9.916], [-3.998, 3.995, 9.913], [-8.013, 12.005, 9.915], [3.979, 4.002, 9.94], [-8.009, 8.003, 9.927], [-3.983, 7.987, 9.928], [0.011, 5.983, 11.331], [-0.048, 1.992, 11.4], [-3.974, 5.992, 11.372], [-8.036, 13.99, 11.382], [-3.972, 10.006, 11.38], [-8.006, 10.015, 11.376], [-10.039, 12.018, 13.068], [-2.049, 4.004, 13.348], [-5.951, 7.91, 13.041], [1.921, 4.073, 13.2], [-6.014, 11.997, 13.071], [-1.87, 7.761, 13.28], [0.115, 5.847, 15.711], [0.012, 2.028, 16.098], [-7.042, 9.024, 16.141], [-4.372, 6.343, 15.896], [-9.446, 11.447, 16.375], [-2.303, 4.267, 17.337], [-8.583, 14.598, 16.143], [-3.693, 9.662, 15.477], [-1.809, 7.783, 17.657], [-6.236, 12.227, 16.458], [1.59, 4.44, 18.069], [-3.58, 5.434, 20.403], [-5.443, 7.442, 18.675], [-8.051, 10.116, 19.241], [-10.632, 12.718, 19.155], [-0.847, 2.812, 20.042], [-2.945, 8.839, 20.891], [-4.692, 10.726, 18.903], [-7.383, 13.476, 19.339], [2.541, 3.494, 21.126], [-0.259, 6.113, 20.289]]}, "structure_relaxed_in_r2scan": {"lattice_angstrom": [[4.002, 4.002, 0.0], [-12.007, 12.007, 0.0], [-0.15, -3.813, 39.471]], "species": ["Tl", "Tl", "Tl", "Tl", "Tl", "Tl", "Tl", "Te", "Tl", "Tl", "Tl", "Tl", "Tl", "Tl", "Tl", "Te", "Te", "Te", "Te", "Te", "Te", "Be", "Be", "Be", "Be", "Be", "Be", "Te", "Te", "Te", "Te", "Te", "Te", "Be", "Be", "Be", "Be", "Be", "Be", "Te", "Te", "Te", "Te", "Te", "Te", "Be", "Be", "Be", "Be", "Be", "Be", "Te", "Te", "Te", "Te", "Te", "Te", "Be", "Be", "Be", "Be", "Be", "Be", "Te", "Te", "Te", "Te", "Te", "Te", "Be", "Be", "Be", "Be", "Be", "Be", "Te", "Te", "Te", "Te", "Te", "Te", "Be", "Be", "Be", "Be", "Be", "Be", "Te", "Te", "Te", "Te", "Te", "Te", "Be", "Be", "Be", "Be", "Be", "Be", "Te", "Te", "Te", "Te", "Te", "Te", "Be", "Be", "Be", "Be", "Be", "Be", "Te", "Te", "Te", "Te", "Te", "Te", "Tl", "Tl", "Tl", "Tl", "Tl", "Tl", "Te", "Tl", "Tl", "Te", "Tl", "Tl", "Tl", "Tl", "Tl", "Tl", "Tl", "Tl", "Tl", "Tl", "Tl", "Tl", "Tl", "Tl", "Tl", "Tl", "Tl"], "cartesian_positions_angstrom": [[-2.467, 7.184, -16.397], [-4.723, 10.21, -15.99], [-6.69, 12.758, -17.381], [-9.297, 15.462, -17.309], [0.616, 5.42, -15.918], [-8.058, 9.84, -15.445], [-9.898, 12.002, -17.386], [0.201, 1.991, -15.566], [-5.516, 6.357, -16.252], [-1.854, 3.962, -13.185], [2.118, 3.99, -13.177], [-6.072, 12.007, -13.059], [-1.922, 7.989, -13.044], [-10.093, 12.049, -13.193], [-5.958, 7.968, -13.051], [0.02, 5.989, -11.371], [-3.99, 5.985, -11.353], [-7.962, 9.994, -11.357], [-7.99, 14.006, -11.375], [-3.992, 10.007, -11.374], [0.023, 2.015, -11.332], [-1.979, 5.986, -9.905], [2.024, 5.991, -9.898], [2.015, 2.009, -9.893], [-5.985, 6.006, -9.898], [-5.986, 9.994, -9.892], [-9.985, 10.019, -9.914], [-1.992, 7.997, -8.49], [-1.99, 3.994, -8.482], [-9.991, 12.01, -8.487], [-5.992, 8.001, -8.475], [2.018, 4.002, -8.476], [-5.989, 12.012, -8.493], [0.006, 8.001, -7.074], [4.016, 4.002, -7.068], [-3.991, 7.999, -7.069], [0.01, 3.997, -7.07], [-7.992, 12.008, -7.076], [-7.997, 8.007, -7.071], [-8.001, 10.008, -5.658], [-8.0, 14.007, -5.658], [-4.0, 5.999, -5.657], [-4.0, 10.006, -5.659], [0.004, 1.999, -5.654], [0.002, 6.001, -5.659], [-2.001, 10.006, -4.245], [-6.004, 10.006, -4.245], [2.001, 6.004, -4.245], [-2.001, 6.004, -4.245], [-6.004, 14.008, -4.245], [2.001, 2.001, -4.245], [-6.004, 8.005, -2.83], [-6.004, 12.007, -2.83], [-2.001, 4.002, -2.83], [-2.001, 8.005, -2.83], [-10.006, 12.007, -2.83], [2.001, 4.002, -2.83], [0.0, 8.005, -1.415], [-4.002, 8.005, -1.415], [4.002, 4.002, -1.415], [0.0, 4.002, -1.415], [-4.002, 12.007, -1.415], [-8.005, 12.007, -1.415], [-4.002, 6.004, 0.0], [-4.002, 10.006, 0.0], [0.0, 2.001, 0.0], [0.0, 6.004, 0.0], [-8.005, 10.006, 0.0], [-8.005, 14.008, 0.0], [2.001, 6.004, 1.415], [-2.001, 6.004, 1.415], [-6.004, 14.008, 1.415], [2.001, 2.001, 1.415], [-2.001, 10.006, 1.415], [-6.004, 10.006, 1.415], [-2.001, 4.002, 2.83], [-2.001, 8.005, 2.83], [-10.006, 12.007, 2.83], [2.001, 4.002, 2.83], [-6.004, 8.005, 2.83], [-6.004, 12.007, 2.83], [4.002, 4.002, 4.245], [0.0, 4.002, 4.245], [-4.002, 12.007, 4.245], [-8.005, 12.007, 4.245], [0.0, 8.005, 4.245], [-4.002, 8.005, 4.245], [0.0, 1.998, 5.654], [0.001, 6.0, 5.652], [-8.001, 10.005, 5.657], [-8.004, 14.007, 5.656], [-3.998, 6.003, 5.654], [-3.997, 10.005, 5.656], [2.001, 5.992, 7.065], [-1.997, 5.996, 7.064], [-10.006, 14.002, 7.068], [-10.003, 10.005, 7.068], [-5.996, 6.002, 7.07], [-5.996, 10.002, 7.069], [-2.0, 3.989, 8.471], [1.998, 3.991, 8.482], [-5.992, 12.005, 8.473], [-1.985, 7.997, 8.472], [-10.007, 12.005, 8.48], [-5.99, 8.002, 8.485], [-0.013, 3.986, 9.891], [-3.99, 3.979, 9.896], [-7.993, 11.999, 9.885], [3.998, 3.991, 9.901], [-8.0, 8.002, 9.9], [-3.971, 7.994, 9.892], [0.011, 5.969, 11.336], [-0.021, 1.988, 11.369], [-3.977, 5.988, 11.34], [-7.984, 13.989, 11.348], [-3.977, 9.999, 11.348], [-7.994, 10.021, 11.356], [-9.998, 12.064, 13.034], [-2.084, 4.073, 13.254], [-5.944, 7.891, 13.005], [1.986, 4.052, 13.095], [-5.983, 11.977, 13.088], [-1.891, 7.791, 13.247], [0.164, 5.726, 15.73], [-0.305, 2.315, 15.645], [-7.07, 8.992, 16.041], [-4.37, 6.304, 15.967], [-9.637, 11.352, 16.362], [-2.261, 4.245, 17.408], [-8.886, 14.699, 16.376], [-3.651, 9.618, 15.52], [-1.81, 7.743, 17.568], [-6.334, 12.124, 16.714], [1.659, 4.687, 18.282], [-3.594, 5.534, 20.373], [-5.464, 7.428, 18.699], [-8.03, 10.089, 19.314], [-10.657, 12.905, 19.007], [-0.748, 3.0, 20.424], [-2.89, 8.867, 21.141], [-4.618, 10.597, 18.96], [-7.322, 13.537, 19.407], [2.753, 3.35, 21.297], [-0.298, 6.27, 20.239]]}}, {"contact_face": "(10-10)", "contact_strains_percent": [1.3, -3.6], "area_angstrom2": 96.1, "formula": "Be48Te56Tl39", "electron_barrier_eV": 2.11, "hole_barrier_eV": 0.3, "interface_energy_J_per_m2": 0.18, "k_mesh": [4, 4, 1], "largest_force_eV_per_angstrom": 0.049, "relaxation_settled": true, "thickest_mixed_layer_angstrom": 2.8, "contact_atoms": 39, "contact_atoms_over_3.6_angstrom_from_the_semiconductors": 13, "structure_from_the_learned_potential": {"lattice_angstrom": [[4.002, 8.005, 0.0], [-8.005, 8.005, 0.0], [0.17, 0.259, 38.609]], "species": ["Tl", "Tl", "Tl", "Tl", "Tl", "Tl", "Tl", "Tl", "Tl", "Te", "Tl", "Tl", "Tl", "Tl", "Tl", "Tl", "Te", "Te", "Te", "Te", "Te", "Te", "Be", "Be", "Be", "Be", "Be", "Be", "Te", "Te", "Te", "Te", "Te", "Te", "Be", "Be", "Be", "Be", "Be", "Be", "Te", "Te", "Te", "Te", "Te", "Te", "Be", "Be", "Be", "Be", "Be", "Be", "Te", "Te", "Te", "Te", "Te", "Te", "Be", "Be", "Be", "Be", "Be", "Be", "Te", "Te", "Te", "Te", "Te", "Te", "Be", "Be", "Be", "Be", "Be", "Be", "Te", "Te", "Te", "Te", "Te", "Te", "Be", "Be", "Be", "Be", "Be", "Be", "Te", "Te", "Te", "Te", "Te", "Te", "Be", "Be", "Be", "Be", "Be", "Be", "Te", "Te", "Te", "Te", "Te", "Te", "Be", "Be", "Be", "Be", "Be", "Be", "Te", "Te", "Te", "Te", "Te", "Te", "Tl", "Tl", "Tl", "Tl", "Tl", "Tl", "Tl", "Tl", "Tl", "Tl", "Tl", "Tl", "Tl", "Tl", "Te", "Tl", "Tl", "Tl", "Tl", "Tl", "Tl", "Tl", "Tl", "Tl", "Tl"], "cartesian_positions_angstrom": [[-6.215, 7.933, -16.68], [0.055, 10.527, -15.799], [2.703, 6.605, -16.2], [-1.415, 4.218, -17.652], [-3.229, 9.243, -16.239], [-5.989, 11.437, -16.718], [-0.642, 1.896, -15.446], [-0.568, 7.136, -16.456], [-2.679, 12.571, -16.425], [-3.725, 5.9, -15.796], [-5.987, 7.964, -13.165], [-2.057, 4.107, -13.144], [-2.035, 7.978, -13.118], [1.918, 7.964, -13.024], [-1.979, 12.047, -13.098], [1.987, 4.006, -13.134], [0.017, 1.993, -11.396], [0.011, 10.028, -11.384], [-4.009, 10.003, -11.401], [-4.008, 14.008, -11.38], [0.004, 5.974, -11.356], [-4.004, 6.017, -11.344], [-6.003, 9.993, -9.931], [-2.005, 10.009, -9.936], [-1.985, 2.019, -9.931], [2.01, 5.995, -9.904], [-6.018, 6.009, -9.903], [-2.003, 6.007, -9.893], [-6.0, 11.993, -8.493], [-2.004, 12.003, -8.495], [2.006, 8.012, -8.502], [-1.998, 8.017, -8.495], [-6.007, 8.007, -8.488], [-1.998, 4.002, -8.488], [-4.002, 12.002, -7.077], [0.005, 8.012, -7.082], [0.005, 4.001, -7.077], [-0.002, 12.009, -7.08], [-4.003, 8.006, -7.08], [4.0, 8.007, -7.078], [0.002, 2.0, -5.655], [0.002, 6.005, -5.661], [0.0, 10.009, -5.656], [-4.001, 6.006, -5.659], [-4.001, 10.003, -5.654], [-4.002, 14.007, -5.659], [-2.001, 14.008, -4.245], [-6.004, 10.006, -4.245], [2.001, 6.004, -4.245], [-2.001, 2.001, -4.245], [-2.001, 6.004, -4.245], [-2.001, 10.006, -4.245], [-6.004, 8.005, -2.83], [-6.004, 12.007, -2.83], [2.001, 8.005, -2.83], [-2.001, 4.002, -2.83], [-2.001, 8.005, -2.83], [-2.001, 12.007, -2.83], [-4.002, 4.002, -1.415], [-4.002, 8.005, -1.415], [-4.002, 12.007, -1.415], [0.0, 0.0, -1.415], [0.0, 4.002, -1.415], [0.0, 8.005, -1.415], [-4.002, 6.004, 0.0], [-4.002, 10.006, 0.0], [-4.002, 14.008, 0.0], [0.0, 2.001, 0.0], [0.0, 6.004, 0.0], [0.0, 10.006, 0.0], [-2.001, 2.001, 1.415], [-2.001, 6.004, 1.415], [-2.001, 10.006, 1.415], [-6.004, 6.004, 1.415], [-6.004, 10.006, 1.415], [2.001, 6.004, 1.415], [-2.001, 4.002, 2.83], [-2.001, 8.005, 2.83], [-2.001, 12.007, 2.83], [-6.004, 8.005, 2.83], [-6.004, 12.007, 2.83], [2.001, 8.005, 2.83], [0.0, 0.0, 4.245], [0.0, 4.002, 4.245], [0.0, 8.005, 4.245], [-4.002, 4.002, 4.245], [-4.002, 8.005, 4.245], [-4.002, 12.007, 4.245], [-0.001, 1.999, 5.658], [0.0, 6.003, 5.657], [-0.003, 10.004, 5.658], [-4.003, 6.003, 5.655], [-4.002, 10.006, 5.658], [-4.007, 14.008, 5.658], [1.997, 6.0, 7.081], [1.997, 10.002, 7.08], [-6.005, 6.005, 7.079], [-2.002, 6.008, 7.08], [-6.005, 10.009, 7.081], [-2.002, 10.008, 7.086], [-2.008, 4.001, 8.482], [-1.999, 12.011, 8.495], [1.993, 7.996, 8.491], [1.996, 4.002, 8.498], [-6.011, 8.006, 8.489], [-2.006, 8.005, 8.499], [-4.002, 12.019, 9.917], [-0.02, 4.005, 9.91], [3.994, 7.99, 9.909], [-4.016, 7.99, 9.922], [0.006, 12.02, 9.921], [-0.003, 7.996, 9.929], [-4.002, 10.01, 11.368], [-4.009, 14.008, 11.39], [-0.016, 1.99, 11.353], [-3.99, 5.998, 11.391], [-0.016, 5.99, 11.39], [0.008, 10.013, 11.374], [-6.021, 8.027, 13.103], [-1.99, 8.014, 13.045], [2.006, 8.017, 13.161], [-6.042, 11.964, 13.056], [-1.996, 12.018, 13.099], [-1.957, 3.897, 13.194], [-5.419, 7.833, 16.446], [-1.894, 9.247, 16.406], [0.424, 5.197, 16.053], [-4.324, 14.317, 15.987], [-5.43, 4.402, 16.538], [1.284, 8.494, 16.859], [-4.784, 10.986, 16.081], [-2.696, 6.103, 15.803], [0.038, 1.925, 15.79], [1.584, 5.918, 19.2], [-0.931, 10.255, 19.646], [-7.385, 7.282, 19.091], [-2.239, 3.574, 17.807], [-4.142, 8.966, 19.235], [-3.669, 12.089, 19.086], [-1.904, 1.177, 20.154], [-4.368, 5.646, 19.674], [-7.087, 10.607, 18.827], [-1.441, 7.032, 18.866]]}, "structure_relaxed_in_r2scan": {"lattice_angstrom": [[4.002, 8.005, 0.0], [-8.005, 8.005, 0.0], [0.157, 0.075, 38.645]], "species": ["Tl", "Tl", "Tl", "Tl", "Tl", "Tl", "Tl", "Tl", "Tl", "Te", "Tl", "Tl", "Tl", "Tl", "Tl", "Tl", "Te", "Te", "Te", "Te", "Te", "Te", "Be", "Be", "Be", "Be", "Be", "Be", "Te", "Te", "Te", "Te", "Te", "Te", "Be", "Be", "Be", "Be", "Be", "Be", "Te", "Te", "Te", "Te", "Te", "Te", "Be", "Be", "Be", "Be", "Be", "Be", "Te", "Te", "Te", "Te", "Te", "Te", "Be", "Be", "Be", "Be", "Be", "Be", "Te", "Te", "Te", "Te", "Te", "Te", "Be", "Be", "Be", "Be", "Be", "Be", "Te", "Te", "Te", "Te", "Te", "Te", "Be", "Be", "Be", "Be", "Be", "Be", "Te", "Te", "Te", "Te", "Te", "Te", "Be", "Be", "Be", "Be", "Be", "Be", "Te", "Te", "Te", "Te", "Te", "Te", "Be", "Be", "Be", "Be", "Be", "Be", "Te", "Te", "Te", "Te", "Te", "Te", "Tl", "Tl", "Tl", "Tl", "Tl", "Tl", "Tl", "Tl", "Tl", "Tl", "Tl", "Tl", "Tl", "Tl", "Te", "Tl", "Tl", "Tl", "Tl", "Tl", "Tl", "Tl", "Tl", "Tl", "Tl"], "cartesian_positions_angstrom": [[-6.13, 7.901, -16.557], [0.035, 10.442, -15.751], [2.716, 6.646, -16.267], [-1.53, 4.148, -17.656], [-3.152, 9.181, -16.35], [-6.122, 11.541, -16.895], [-0.611, 1.866, -15.554], [-0.495, 7.037, -16.591], [-2.781, 12.538, -16.484], [-3.69, 5.807, -15.848], [-6.03, 7.992, -13.086], [-2.015, 4.098, -13.146], [-2.045, 7.981, -13.111], [1.893, 7.986, -13.049], [-2.004, 12.052, -13.09], [1.972, 4.0, -13.142], [0.014, 2.009, -11.364], [0.007, 10.036, -11.373], [-4.004, 10.015, -11.372], [-4.019, 14.008, -11.353], [0.008, 5.989, -11.334], [-4.008, 6.02, -11.325], [-6.005, 10.002, -9.904], [-2.003, 10.008, -9.913], [-1.994, 2.02, -9.912], [2.006, 6.005, -9.877], [-6.018, 6.01, -9.884], [-2.007, 6.008, -9.88], [-6.001, 12.003, -8.479], [-2.002, 12.005, -8.486], [2.003, 8.02, -8.487], [-1.998, 8.015, -8.484], [-6.005, 8.009, -8.477], [-1.997, 4.005, -8.479], [-4.001, 12.004, -7.069], [0.003, 8.011, -7.072], [0.003, 4.003, -7.068], [-0.0, 12.007, -7.072], [-4.001, 8.005, -7.071], [4.001, 8.01, -7.069], [0.0, 2.003, -5.654], [0.002, 6.006, -5.658], [0.0, 10.009, -5.656], [-4.002, 6.003, -5.658], [-4.002, 10.005, -5.655], [-4.002, 14.009, -5.658], [-2.001, 14.008, -4.245], [-6.004, 10.006, -4.245], [2.001, 6.004, -4.245], [-2.001, 2.001, -4.245], [-2.001, 6.004, -4.245], [-2.001, 10.006, -4.245], [-6.004, 8.005, -2.83], [-6.004, 12.007, -2.83], [2.001, 8.005, -2.83], [-2.001, 4.002, -2.83], [-2.001, 8.005, -2.83], [-2.001, 12.007, -2.83], [-4.002, 4.002, -1.415], [-4.002, 8.005, -1.415], [-4.002, 12.007, -1.415], [0.0, 0.0, -1.415], [0.0, 4.002, -1.415], [0.0, 8.005, -1.415], [-4.002, 6.004, 0.0], [-4.002, 10.006, 0.0], [-4.002, 14.008, 0.0], [0.0, 2.001, 0.0], [0.0, 6.004, 0.0], [0.0, 10.006, 0.0], [-2.001, 2.001, 1.415], [-2.001, 6.004, 1.415], [-2.001, 10.006, 1.415], [-6.004, 6.004, 1.415], [-6.004, 10.006, 1.415], [2.001, 6.004, 1.415], [-2.001, 4.002, 2.83], [-2.001, 8.005, 2.83], [-2.001, 12.007, 2.83], [-6.004, 8.005, 2.83], [-6.004, 12.007, 2.83], [2.001, 8.005, 2.83], [0.0, 0.0, 4.245], [0.0, 4.002, 4.245], [0.0, 8.005, 4.245], [-4.002, 4.002, 4.245], [-4.002, 8.005, 4.245], [-4.002, 12.007, 4.245], [0.003, 2.0, 5.656], [0.001, 6.004, 5.654], [-0.001, 10.004, 5.657], [-4.0, 6.004, 5.655], [-3.999, 10.006, 5.658], [-4.0, 14.008, 5.656], [2.002, 6.001, 7.065], [2.002, 10.002, 7.063], [-6.0, 6.003, 7.067], [-1.999, 6.005, 7.066], [-6.0, 10.006, 7.068], [-1.999, 10.006, 7.075], [-2.0, 4.0, 8.467], [-1.994, 12.011, 8.486], [2.001, 8.0, 8.478], [2.003, 4.003, 8.482], [-5.997, 8.005, 8.478], [-1.999, 8.002, 8.488], [-3.998, 12.015, 9.895], [-0.009, 3.997, 9.879], [4.007, 7.997, 9.88], [-4.005, 7.992, 9.903], [0.018, 12.017, 9.893], [0.008, 7.994, 9.901], [-3.983, 10.011, 11.356], [-3.996, 14.017, 11.357], [-0.007, 1.992, 11.327], [-3.977, 5.994, 11.364], [-0.017, 5.981, 11.355], [0.011, 10.014, 11.352], [-5.998, 8.063, 13.117], [-1.96, 8.015, 13.053], [2.009, 8.02, 13.173], [-6.028, 12.007, 13.048], [-1.99, 12.054, 13.124], [-1.968, 3.848, 13.223], [-5.494, 7.817, 16.589], [-2.05, 9.14, 16.447], [0.393, 5.266, 15.981], [-4.438, 14.408, 16.243], [-5.267, 4.2, 16.754], [1.107, 8.754, 16.884], [-4.74, 11.003, 16.063], [-2.795, 6.083, 15.782], [0.013, 1.918, 15.731], [1.548, 5.851, 19.099], [-0.886, 10.309, 19.686], [-7.349, 7.255, 19.329], [-2.071, 3.747, 17.868], [-4.131, 9.041, 19.228], [-3.681, 12.125, 19.076], [-2.018, 0.985, 20.125], [-4.343, 5.744, 19.695], [-7.141, 10.502, 18.736], [-1.388, 7.039, 18.864]]}}], "notes_on_the_results": {"notes": ["in cells 1, 2 and 3 the two interfaces together are rich in the semiconductor's anions, as the search could choose among a face's endings and add atoms; a real contact with fewer to draw on could have another barrier", "in all of its cells the two crystals have mixed, so the interface isn't abrupt: the barrier there is that of the mixed layer found, and not of the contact's own crystal and face, and the interface energy includes the heat of that reaction, as far as this thin cell and short search let it go", "the search could add or remove atoms at the chemical potentials given, as if from a reservoir, and the interface energy includes what that gained; had the two crystals been their only source, with pure elements left over, the same cells would give 0.55 J/m², or less if those elements reacted in turn", "in cells 1, 2 and 3 the thin contact has sheared, changed its structure or lost its order, as most atoms in its middle have left its crystal's sites, and the interface energy includes what that gained"]}, "run_times": ["structure search with the learned potential PET-MAD, 3 runs (99 to 144 atoms): 319 to 417 s each on 16 vCPUs (Intel Xeon).", "r²SCAN relaxation in our DFT code, 3 runs (99 to 144 atoms): 99 to 675 s each on 16 vCPUs (AMD EPYC, Intel Xeon).", "r²SCAN single point in our DFT code (99 atoms): 334 s on 16 vCPUs (AMD EPYC).", "r²SCAN single point in our DFT code (144 atoms): 222 s on 16 vCPUs (AMD EPYC).", "r²SCAN single point in our DFT code (143 atoms): 212 s on 60 vCPUs (Intel Xeon)."]}